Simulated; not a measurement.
{"formula": "Li2PO2N", "space_group": "Cmc2_1", "property": "Seebeck coefficient against doping and temperature", "of": {"carriers": "holes"}, "method": {"name": "Boltzmann equation at a constant relaxation time, on HSE06's bands with spin–orbit coupling, as our own script fitted them to its levels and r²SCAN's", "program": "The DFT code and BoltzTraP2 26.3.1", "known_error": "In our only tests with gaps over 1 eV in r²SCAN, on three oxides and TiCoSb, whose gaps reach 2.2 eV, it fell short of all 14 measured coefficients, typically by a third."}, "notes": ["BoltzTraP2 interpolated the bands from 177 k-points that symmetry leaves distinct, and misses further points near the edges by about 1 meV.", "Each mass is that of one parabolic band with as many holes and the same conductivity or Seebeck coefficient.", "The values without an axis are for grains of all orientations side by side.", "While one sign of carrier conducts, the coefficient depends on how the relaxation time changes with energy, and not on its length. The second set of values has scattering in proportion to the density of states, which in doped crystals missed measurements by more, nearly always falling short, and sometimes had the wrong sign.", "Doping only moves the Fermi level in the static crystal's bands, which is crude at 10²¹ per cm³. Phonon drag and polarons are left out, and whether the crystal can be so doped or so heated isn't calculated.", "The remaining notes are on the crystal's structure and ground state.", "The gap in r²SCAN is typically 20 to 30% too narrow, by our tests."], "caution": "Some of these results are doubtful; see the notes after them.", "structure": {"cell": {"a": 9.012, "b": 5.384, "c": 4.701}, "sites": [["Li", "8b", 0.1663, 0.1585, 0], ["P", "4a", 0, 0.3448, 0.498], ["O", "8b", 0.1397, 0.1931, 0.4158], ["N", "4a", 0, 0.385, 0.8423]], "relaxed_in": "r²SCAN", "starting_structure": "a calculated one from the Materials Project"}, "values": {"net_doping_per_cm3": [1e+18, 1e+19, 1e+20, 1e+21], "seebeck_coefficient_microvolt_per_K": {"300 K": [831, 632, 435, 243], "600 K": [893, 695, 496, 298], "900 K": [912, 714, 516, 316]}, "seebeck_coefficient_with_scattering_by_density_of_states_microvolt_per_K": {"300 K": [806, 608, 412, 240], "600 K": [937, 739, 541, 346], "900 K": [954, 755, 557, 357]}, "seebeck_coefficient_by_axis_microvolt_per_K": {"a": {"300 K": [778, 579, 381, 180], "600 K": [810, 611, 412, 210], "900 K": [824, 626, 427, 225]}, "b": {"300 K": [834, 636, 438, 246], "600 K": [891, 693, 494, 296], "900 K": [906, 708, 509, 309]}, "c": {"300 K": [856, 658, 460, 270], "600 K": [914, 716, 517, 318], "900 K": [928, 729, 531, 331]}}, "conductivity_over_relaxation_time_1e18_per_ohm_m_s": {"300 K": [0.0025, 0.025, 0.24, 2.3], "600 K": [0.002, 0.02, 0.2, 2.0], "900 K": [0.002, 0.02, 0.2, 1.9]}, "conductivity_over_relaxation_time_by_axis_1e18_per_ohm_m_s": {"a": {"300 K": [0.0019, 0.019, 0.18, 1.6], "600 K": [0.00087, 0.0087, 0.087, 0.79], "900 K": [0.00056, 0.0056, 0.055, 0.51]}, "b": {"300 K": [0.0019, 0.019, 0.19, 1.8], "600 K": [0.0016, 0.016, 0.16, 1.6], "900 K": [0.0015, 0.015, 0.15, 1.5]}, "c": {"300 K": [0.0036, 0.036, 0.36, 3.5], "600 K": [0.0037, 0.037, 0.37, 3.7], "900 K": [0.0038, 0.038, 0.38, 3.9]}}, "fermi_level_below_the_valence_band_top_eV": {"300 K": [-0.19, -0.13, -0.07, -0.01], "600 K": [-0.43, -0.31, -0.19, -0.07], "900 K": [-0.68, -0.5, -0.32, -0.14]}, "conductivity_mass_in_electron_masses": {"300 K": [11, 11, 12, 12], "600 K": [14, 14, 14, 14], "900 K": [14, 14, 14, 14]}, "seebeck_mass_in_electron_masses": {"300 K": [14, 14, 14, 14], "600 K": [11, 11, 11, 11], "900 K": [8.5, 8.5, 8.5, 8.3]}, "highest_power_factor_over_relaxation_time_1e10_W_per_m_K2_s": {"300 K": 14, "600 K": 18, "900 K": 19}, "doping_at_that_power_factor_per_cm3": {"300 K": 1e+21, "600 K": 1e+21, "900 K": 1e+21}, "seebeck_coefficient_at_that_power_factor_microvolt_per_K": {"300 K": 243, "600 K": 298, "900 K": 316}, "gap_of_these_bands_eV": 7.57}, "ground_state": {"method": "r²SCAN", "program": "dft", "energy_above_hull_meV_per_atom": 0, "magnetic_order": "none"}, "notes_on_the_results": {"notes": ["The holes are so heavy that they may hop rather than move in bands, which the calculation assumes.", "The bands are r²SCAN's, corrected by a fit to HSE06's own levels at 65 k-points. Near the edges the fit misses a point that is left out of it by about 1 meV, on average.", "The bands have a gap of 7.57 eV, against a gap of 6.53 eV in r²SCAN with spin–orbit coupling.", "Within 0.3 eV of their top, the valence bands have maxima at a point near k = (0.04, 0.01, 0.3) (2 valleys) and at the zone-boundary point k = (0, 0, 0.5) (one valley, in one spin–orbit branch, 0.10 eV lower). Here k is in the reciprocal axes of the conventional cell. Valleys with a barrier of under 15 meV between them count as one. Where the coupling parts the spins, a valley that is named for a point may lie beside it.", "The highest power factor is sought among the dopings of 10¹⁷ to 10²¹ per cm³ that give the coefficient the carriers' own sign, and leave the Fermi level within 0.5 eV of the gap. At 300, 600 and 900 K it is still rising at one of those limits."]}, "run_times": {"this_property": ["r²SCAN+SOC single point with band energies, 4 runs (12 atoms, 96 k-points): from 7 s (bands at 17 k-points) to 19 s (bands at 104 k-points) on 16 vCPUs (AMD EPYC), summing to 46 s.", "r²SCAN+SOC single point with band energies (12 atoms, 96 k-points, bands at 4 k-points): 15 s on 4 vCPUs (AMD EPYC).", "Gaussian-process model of a hybrid's correction to the bands, 3 runs: 2 to 3 s each on 4 vCPUs (Intel Xeon), summing to 7 s.", "HSE06+SOC single point with band energies, 2 runs (12 atoms, 48 k-points, light settings): 60 s (bands at 28 k-points) and 65 s (bands at 20 k-points) on 16 vCPUs (AMD EPYC).", "BoltzTraP2, band interpolation and Boltzmann transport (12 atoms, 12 bands, 177 irreducible k-points): 8 s on 4 vCPUs (Intel Xeon).", "BoltzTraP2, band interpolation and search for valleys (12 atoms, 12 bands, 177 irreducible k-points): 4 s on 4 vCPUs (Intel Xeon).", "Together these used 48 vCPU-minutes."]}}